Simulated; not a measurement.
{"formula": "SrMg3SiN4", "space_group": "I4_1/a", "property": "relaxed structure and ground state", "method": {"name": "optB86b-vdW", "program": "VASP 6.6.1", "in_general": "The crystal is relaxed with density functional theory in VASP, a plane-wave PAW code, using optB86b-vdW, a nonlocal van der Waals functional, with spin. DFT starts from a learned potential's guess (PET-MAD or PET-OMat) where that lies near the starting structure, and from the starting structure too where the guess goes far. A few collinear magnetic orders are tried wherever a moment survives, and the relaxation keeps the starting symmetry unless such an order lowers it. All this is at 0 K, for perfectly ordered crystals, without zero-point energy, spin–orbit coupling or a Hubbard U. VASP gives the energies, forces and stresses, and our own optimiser moves the atoms and the cell, with the stress corrected for the finite cutoff."}, "values": {"volume_Å3_per_atom": 12.58, "density_g_per_cm3": 3.59, "formation_energy_eV_per_atom": -1.153, "band_gap_eV": 2.59, "least_direct_gap_eV": 2.91, "magnetic_order": "none"}, "structure": {"origin_choice": 2, "cell": {"a": 11.555, "c": 13.564}, "sites": [["Sr", "16f", 0.2396, 0.0104, 0.3241], ["Mg", "16f", 0.0041, 0.3904, 0.8205], ["Mg", "16f", 0.021, 0.4096, 0.5602], ["Mg", "16f", 0.0262, 0.4043, 0.0621], ["Si", "16f", 0.0352, 0.4268, 0.3064], ["N", "16f", 0.0452, 0.0952, 0.4172], ["N", "16f", 0.0543, 0.0764, 0.1997], ["N", "16f", 0.0806, 0.0749, 0.6858], ["N", "16f", 0.0935, 0.086, 0.9483]], "relaxed_in": "optB86b-vdW", "starting_structure": "a measured one from the Crystallography Open Database", "before_relaxation": {"space_group": "I4_1/a", "origin_choice": 2, "cell": {"a": 11.495, "c": 13.512}, "sites": [["Sr", "16f", 0.2409, 0.0068, 0.3196], ["Mg", "16f", 0.0063, 0.3931, 0.8193], ["Mg", "16f", 0.0213, 0.4104, 0.5607], ["Mg", "16f", 0.0249, 0.4056, 0.0623], ["Si", "16f", 0.0331, 0.4247, 0.3075], ["N", "16f", 0.0473, 0.0947, 0.4196], ["N", "16f", 0.0554, 0.0783, 0.1985], ["N", "16f", 0.0786, 0.0765, 0.6862], ["N", "16f", 0.0904, 0.0852, 0.9469]]}}, "measured": ["Measured at an unlisted temperature: a = 11.495 Å and c = 13.512 Å (Schmiechen et al., Chemistry of Materials, 2014; COD 4001936). The relaxed volume is 1.4% larger. In the measured cell, the relaxed fractional coordinates put every atom within 0.08 Å of its measured place."], "notes_on_the_results": {"notes": ["Relaxed SrMg₃SiN₄: space group I4_1/a, 72 atoms in the primitive cell, 12.58 Å³ per atom, 3.59 g/cm³", "Neighbours: Sr has 8 N (7 at 2.65 to 2.97 and 1 at 3.42 Å), 7 Mg at 3.19 to 3.39 Å, 3 Si (1 at 3.21, 1 at 3.23 and 1 at 3.27 Å) and 2 Sr at 3.40 Å [3 more N at 3.73 to 3.83 Å]. Mg1 has 5 N (4 at 2.07 to 2.24 and 1 at 2.83 Å) and 1 Si at 2.76 Å. Mg2 has 4 N at 2.00 to 2.18 Å [MgN₄, with angles of 83 to 124°]. Mg3 has 4 N at 2.06 to 2.24 Å [MgN₄, with angles of 96 to 121°]. Si has 4 N (1 at 1.77, 1 at 1.78 and 2 at 1.79 Å) [SiN₄ tetrahedron, angles 104 to 117°]. N1 has 1 Si at 1.79 Å, 4 Mg (3 at 2.07 to 2.18 and 1 at 2.83 Å) and 2 Sr at 2.76 and 3.42 Å. N2, N3 and N4 have 1 Si at 1.77 to 1.79 Å, 3 Mg at 2.00 to 2.24 Å and 2 Sr at 2.65 to 2.97 Å. The shortest Mg–Mg distance is 2.70 Å and Mg–Si 2.70 Å.", "Formation energy: −1.153 eV per atom, from fcc Sr (space group Fm-3m), hcp Mg (space group P6_3/mmc), Si (space group Fd-3m) and N₂ molecules.", "Magnetism: no moments survive from a start with parallel spins.", "Band gap (optB86b-vdW): 2.59 eV, indirect, from a point near k = (0, 0, 0.83) to Γ. The least direct gap is 2.91 eV, at Γ. Here k is in the reciprocal axes of the conventional cell."]}, "run_times": {"this_calculation": ["The learned potential PET-MAD, first guess at the structure, which DFT may not use (72 atoms): 14 s on 4 vCPUs (AMD EPYC).", "VASP, optB86b-vdW single point, 2 runs (72 atoms): 8.6 min (3×3×3 k-mesh) and 37 min (2×2×2 k-mesh, spin-polarised, light settings) on 32 vCPUs (AMD EPYC).", "The learned potential PET-OMat, finite-difference Hessian to precondition DFT's relaxation (72 atoms): 21 s on 4 vCPUs (AMD EPYC).", "VASP, optB86b-vdW relaxation (72 atoms, 2×2×2 k-mesh, 5 steps): 33 min on 32 vCPUs (AMD EPYC).", "VASP, optB86b-vdW single point with band energies (72 atoms, 16 k-points, bands at 36 k-points): 25 min on 32 vCPUs (AMD EPYC).", "Together these used 55 vCPU-hours."]}}